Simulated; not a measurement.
{"formula": "Ni5P", "space_group": "C2/m", "property": "a calculation that gave no result", "of": {"calculation": "magnetocrystalline anisotropy", "settings": {"functional": "r2SCAN", "self-consistent": false}}, "method": {"name": "magnetocrystalline anisotropy, for the crystal as relaxed in r²SCAN", "program": "dft"}, "caution": "The crystal's structure or ground state is in some doubt; see the notes after the results.", "structure": {"cell": {"a": 4.907, "b": 6.896, "c": 7.522, "beta": 98.43}, "sites": [["Ni", "4g", 0, 0.1836, 0], ["Ni", "4i", 0.2564, 0, 0.5076], ["Ni", "4i", 0.3528, 0, 0.8512], ["Ni", "8j", 0.0349, 0.2395, 0.6738], ["P", "4i", 0.2246, 0, 0.2119]], "relaxed_in": "r²SCAN", "starting_structure": "a calculated one, made by putting other elements into a structure from the Materials Project or the Crystallography Open Database and relaxing it with the learned potential PET-OMat"}, "ground_state": {"method": "r²SCAN", "program": "dft", "energy_above_hull_meV_per_atom": 61, "magnetic_order": "ferromagnetic"}, "notes_on_the_results": {"notes": ["The anisotropy is not settled, since in r²SCAN the moments shrink to 0.00 μB or less, from 0.16 in the ground state.", "The remaining notes are on the crystal's structure and ground state.", "DFT often gives a metal weak moments that the real one lacks, so this one's may not be real."]}, "run_times": {"this_calculation": ["r²SCAN single point with force-theorem magnetic anisotropy, 2 runs (12 atoms, 336 k-points, spin-polarised): 3.1 to 3.9 min each on 16 vCPUs (AMD EPYC)."]}}